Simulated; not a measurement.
{"formula": "ScRuGe", "space_group": "P-62m", "property": "surface energy and work function", "of": {"face": "(1 0 -1 0)", "termination": "Sc, with Ge at 0.41 Å beneath it as cut"}, "method": {"name": "r²SCAN on a slab", "program": "dft", "known_error": "In our r²SCAN tests, work functions were 0.2 eV too low on average and up to 0.7 (37 faces of 16 crystals), and five elements' mean surface energies within 21% of measurement; compounds' are untested."}, "notes": ["The surface stress is rough: in our test on one face of a metal, it went from 0.8 to 1.9 N/m with the mesh and the thickness.", "The cut breaks 16.6 Sc–Ge (2.74 Å), 16.6 Sc–Ru (2.97 Å) and 8.3 Ru–Ge (2.65 Å) bonds per nm², for the two new faces together.", "The slab is bare and stoichiometric. A learned potential (PET-OMat) chose its cut and starting positions, from which r²SCAN relaxed it. A reconstruction may have been missed, and no other thickness was tried."], "values": {"surface_energy_J_per_m2": 2.14, "work_function_eV": 3.95, "tensile_surface_stress_averaged_over_directions_N_per_m": 2.8, "outer_atoms_move_out_from_slab_middle_A": {"Sc": -0.15}}, "structure": {"cell": {"a": 6.959, "c": 3.456}, "sites": [["Sc", "3f", 0.4006, 0, 0], ["Ru", "3g", 0.7476, 0, 0.5], ["Ge", "1a", 0, 0, 0], ["Ge", "2d", "1/3", "2/3", 0.5]], "relaxed_in": "r²SCAN", "starting_structure": "a calculated one from the Materials Project", "slab": {"atoms": 27, "thickness_A": 18.1, "surface_cell": {"a": 3.46, "b": 6.96, "gamma": 90.0}}}, "ground_state": {"method": "r²SCAN", "program": "dft", "energy_above_hull_meV_per_atom": 0, "magnetic_order": "none"}, "run_times": {"this_property": ["The learned potential PET-OMat, first guess at the structure, which DFT may not use (9 atoms): 9 s on 4 vCPUs (AMD EPYC).", "The learned potential PET-OMat, screening and relaxations of candidate slabs, 3 runs (at most 112 atoms): from 44 s (1 face) to 3.2 min (9 faces) on 16 vCPUs (Intel Xeon), summing to 5.0 min.", "r²SCAN relaxation in a fixed cell, 4 runs (cell with vacuum): from 36 s (27 atoms, 33 k-points, 4 steps) to 65 s (45 atoms, 25 k-points, 5 steps) on 16 vCPUs (AMD EPYC), summing to 3.2 min.", "r²SCAN single point, 4 runs (cell with vacuum): from 46 s (27 atoms, 80 k-points) to 68 s (45 atoms, 49 k-points) on 16 vCPUs (AMD EPYC), summing to 3.5 min.", "r²SCAN single point, 3 runs (9 atoms): from 90 s (1,323 k-points) to 1.7 min (1,520 k-points) on 4 vCPUs (AMD EPYC), summing to 4.8 min.", "Together these used 3.5 vCPU-hours.", "These runs were for 4 cuts of its faces together."]}}